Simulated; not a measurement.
{"formula": "DyTmO2(OH)2", "space_group": "Pm", "property": "refractive index and optical absorption", "method": {"name": "r²SCAN by independent particles, moved to HSE06's gap, without excitons, local fields, phonons or spin–orbit coupling", "program": "our DFT code", "known_error": "We have no test with 4f electrons held in the core, and in our tests on 54 other crystals with direct gaps over 1.2 eV, it missed the refractive index measured below the gap by 3% on average."}, "notes": ["The 4f electrons of Dy and Tm are held in the core, so every transition from or to them is missing, and the real crystal can absorb light below these onsets.", "The remaining notes are on the crystal's structure and ground state.", "Dy and Tm are calculated as trivalent, with their 4f electrons held in the core, so those moments and levels are left out. Their PAW files are pslibrary's, regenerated with an added f projector that was set by agreement with VASP.", "Tm's empty 4f level may really lie below the conduction band, and narrow the gap.", "The gap in r²SCAN is usually too narrow, unless a real 4f level lies inside it."], "values": {"refractive_index_at_long_wavelengths": 1.83, "electronic_permittivity": 3.35, "refractive_index_at_589_nm": 1.85, "refractive_index_at_589_nm_by_polarisation": {"perpendicular to the ab plane": 1.82, "along b": 1.87, "along a": 1.87}, "birefringence_at_long_wavelengths": 0.048, "birefringence_at_589_nm": 0.049, "abbe_number": 53, "onset_of_direct_absorption_at_1_per_μm_eV": 6.22, "onset_above_band_gap_eV": 0.52, "onset_of_direct_absorption_at_10_per_μm_eV": 6.66, "direct_absorption_at_589_nm_per_μm": 0, "efficiency_of_an_ideal_solar_cell_0.5_μm_thick_by_direct_absorption_percent": 0.0}, "structure": {"cell": {"a": 4.266, "b": 3.591, "c": 5.899, "beta": 109.12}, "sites": [["Dy", "1a", 0, 0, 0], ["Tm", "1b", 0.3342, 0.5, 0.6219], ["O", "1a", 0.42, 0, 0.377], ["O", "1a", 0.4308, 0, 0.8575], ["O", "1b", 0.8978, 0.5, 0.7546], ["O", "1b", 0.9202, 0.5, 0.2532], ["H", "1a", 0.6543, 0, 0.4018], ["H", "1b", 0.6904, 0.5, 0.2427]], "relaxed_in": "r²SCAN", "starting_structure": "a calculated one from the Open Quantum Materials Database"}, "ground_state": {"method": "r²SCAN", "program": "our DFT code", "energy_above_hull_meV_per_atom": 1, "magnetic_order_without_4f_moments": "none"}, "notes_on_the_results": {"notes": ["Every transition is moved up by 1.01 eV, which makes the least direct gap 5.76 eV, as in HSE06. The band gap in HSE06 is 5.70 eV, and without phonons nothing is absorbed between the two.", "The transition across r²SCAN's least direct gap, at Γ, is weak: its Kane energy 2|p|²/m is 0.73 eV, as a mean over polarisations. The first transition at that point whose mean Kane energy is 1 eV or more lies 0.49 eV higher.", "Direct absorption that is under 1 per μm, but can still matter in a thick piece, begins at the least direct gap of 5.76 eV.", "Some polarisation reaches 1 per μm at 5.80 eV, and at 6.49 eV all of them do, a spread of 0.69 eV. The first polarisation lies along a and the last perpendicular to the ab plane, 90° apart.", "Up to 13 eV, the mean ε₂, smoothed by 0.1 eV, has peaks of 4.6 at 9.9 eV and 5.5 at 12.3 eV.", "The onsets share the error of HSE06's gap. In our tests on crystals other than halides to which it gave 4 to 6 eV, HSE06 missed 14 measured band gaps by 0.4 eV on average, nearly always too narrow, and 28 edges of absorption by as much, either way."]}, "run_times": {"this_property": ["Our DFT code, HSE06 single point with band energies (8 atoms, 80 k-points, bands at 2 k-points): 47 s on 16 vCPUs (Intel Xeon).", "Our DFT code, r²SCAN single point with independent-particle optics (8 atoms, 200 k-points, 100-point k-mesh for the optics, 55 bands, k·p interpolation between the k-points): 50 s on 4 vCPUs (Intel Xeon).", "Our DFT code, r²SCAN single point with independent-particle optics (8 atoms, 200 k-points, 1 k-point for the optics, 25 empty bands): 22 s on 4 vCPUs (Intel Xeon).", "Together these used 17 vCPU-minutes."]}}